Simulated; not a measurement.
{"property": "formation energy and charge levels of a defect in a 2D semiconductor or insulator", "host": "monolayer HfS₂ (1T)", "formula": "HfS2", "defect": "W on a site of Hf beside a vacancy on a site of S", "symbol": "W_Hf–v_S", "series": ["Atoms on a site of Hf, beside a vacancy on a site of S, in monolayer HfS₂, with what is put in changing", "Monolayers with W on the site of a cation beside a vacancy on the site of an anion, with the host changing"], "method": "Plane-wave PAW DFT in our DFT code, on a free-standing monolayer that repeats only in its plane, with no symmetry and no vibrations. r²SCAN+rVV10 made 80 rough relaxations in a cell of 36 sites at one k-point, from different sites, remade bonds, random moves and net spins, and from the lowest neutral shapes among 120 relaxations in the learned potential PET-MAD and in another. r²SCAN+rVV10 relaxed the lowest few at each charge in the main cell of 108 sites at Γ, and HSE06, which has no dispersion here, relaxed the lowest few of those, and each charge's shape at the next. r²SCAN+rVV10 also tried HSE06's lowest. rev-vdW-DF2 relaxed only r²SCAN+rVV10's lowest, or failing that HSE06's. Each of these three functionals has its own lattice, which is held. Forces were brought under 0.025 eV/Å. The charges from −2 to +2 were tried. The screened hybrid is a single point on HSE06's structure. It is r²SCAN with a share of exact exchange that follows the sheet's calculated screening, from 10% at short range to 100% at long range. Spin–orbit coupling is only in the values that name it, which are single points with any moment along the normal. Each listed charge's lowest state in the main cell was tested by our DFT code's search for lower electronic states. A charged cell is corrected to a lone defect by our own form of the dielectric-slab correction (after Komsa and others, Phys. Rev. X 4, 031044), with r²SCAN+rVV10's static polarisabilities and the far atoms' potentials.", "lab_check_and_known_error": "This kind missed its lab check for levels, sites and ionisation energies, and passed it for the type of doping. The levels were measured by tunnelling in Mo and W dichalcogenides on substrates, while these sheets are free, and are themselves uncertain by 0.1 to 0.35 eV. With spin–orbit shifts added, HSE06's one-electron levels missed 21 measured depths by 0.30 eV on average (14% of the gap, against a mark of 10%), mostly by being shallower, and ordered 87% of clearly different pairs rightly. Its charge transition levels missed 12 by 0.29 eV (15%), the screened hybrid's by 0.27 (14%), and both ordered only 55% rightly. HSE06 had the measured type of doping in 24 of 26 cases, and the site, shape or spin in 10 of 14, some of them measured on thicker crystals, and two hosts' ionisation energies missed by 3% on average. Before doubtful measurements were set aside those were 25 of 29, 10 of 15 and, for three hosts, 6%. No formation energy was checked against a measurement. In r²SCAN+rVV10, and mostly in Mo and W dichalcogenides, a cell about twice as large moved formation energies and levels by 0.02 eV on average (under 1% of the mean energy or gap), though a shallow carrier's can move by 0.2. In that functional VASP repeated 49 formation energies to 0.02 eV on average (0.7% of their mean size), and 99 levels to under 0.01 eV (0.3% of the gap). In 59 cases from across this kind, a search with three times the starts found an HSE06 state that was over 0.1 eV lower (4% of a typical gap) at 10 of 195 charges, by up to 0.85 eV, though at none in a Mo or W dichalcogenide.", "definitions": "A defect counts as named while its guests stay near their sites and no other atom leaves its own by most of a bond. Other defects of the same atoms, such as swaps, weren't searched in full. Charge transition levels are thermodynamic, between the lowest shapes and spins found at each charge, and include the weakly screened energy of charging a sheet in vacuum. Of the band gaps, only the screened hybrid's and G₀W₀'s have that energy too, so a level just beyond another method's edge (a negative depth) can be inside a free sheet's gap. The screened hybrid's depths can be a few tenths of an eV too large, as its gap is mostly wider than G₀W₀'s and lacks spin–orbit coupling. A substrate or a dielectric would narrow the gap, and make donors and acceptors shallower. A carrier spreads over the cell if its mean weight on the outer half of the atoms is over 60% of that on all. A charge that is only such a carrier isn't counted, and a method that doesn't hold a charge has no value for its levels. A defect that is positive at mid-gap acts as a donor, and one that is negative as an acceptor, while a neutral one may still be a deep trap. There two charges are given where a level lies within 0.1 eV, and a neutral defect's spread carrier counts as given up. The screening length is 2π times the in-plane polarisability. One-electron levels are Kohn–Sham eigenvalues above that method's valence band, aligned by the far atoms with no charge correction. They're among the ten bands on either side of the last filled one, less those that spread over the cell. Without spin or spin–orbit coupling each holds two electrons. HSE06's solid reservoirs have r²SCAN+rVV10's cells, which are scaled to its own minimum unless they hold layers, chains or molecules. In a limit that is rich in one of the host's elements, the monolayer sets the other's, and no further compound is considered. A method in which the monolayer is unstable against its elements has no such limits. Heights count from the bent sheet, and nearest atoms are in Å from the defect's middle, with z along the normal. Moments are Hirshfeld's. A small v is a vacancy.", "notes": ["W_Hf–v_S(-2) fits the model of its charge poorly, so its correction is less sure.", "The charge +3 wasn't tried, and may be stable too.", "In HSE06 the charge -1 is stable over less than 0.15 eV, which is within the method's error."], "host_values": {"lattice_constants_Å": {"HSE06": [3.649], "r²SCAN+rVV10": [3.633], "rev-vdW-DF2": [3.629]}, "bonds_in_HSE06_Å": {"Hf–S": [2.55]}, "band_gap_eV": {"HSE06": 2.18, "screened hybrid": 3.05, "r²SCAN+rVV10": 1.63, "rev-vdW-DF2": 1.22, "r²SCAN+rVV10 with spin–orbit coupling": 1.56, "G₀W₀ from r²SCAN, on HSE06's structure": 3.04}, "valence_band_from_the_vacuum_eV": {"HSE06": -7.06, "screened hybrid": -7.5, "r²SCAN+rVV10": -6.71, "rev-vdW-DF2": -6.52, "r²SCAN+rVV10 with spin–orbit coupling": -6.64}, "static_screening_length_in_r²SCAN+rVV10_Å": 101.8, "carriers_trapped_by_the_perfect_sheet": {"about": "In the same cells and methods, the sheet with no defect was searched for a pair of holes or of electrons that traps itself, from joined atoms and broken bonds, and in HSE06 for a single carrier, from a few distortions. A positive depth means that they are lower trapped than in the band, and a negative one that the state is metastable. No barrier to trapping was calculated, and none of this was checked against a measurement.", "states": [{"carriers": "two holes", "structure_in_HSE06": "Of the host's atoms, these have drawn together: S–S from 3.65 to 2.09 Å. Of the host's atoms, these have drawn apart: Hf–S from 2.55 to 3.66 Å (×2). The sheet bends by 0.2 Å across the cell.", "transition": "(+2/0)", "above_the_valence_band_eV": {"HSE06": -0.27, "screened hybrid": 0.06, "r²SCAN+rVV10": -0.7}}]}, "formation_energy_eV_per_formula_unit": {"HSE06": -5.32, "r²SCAN+rVV10": -5.21, "rev-vdW-DF2": -4.72}}, "formation_energy_when_neutral_eV": {"caution": "Some of these results are doubtful; see the notes after them.", "from bcc W, hcp Hf and α-S": {"HSE06": 7.49, "r²SCAN+rVV10": 7.66, "rev-vdW-DF2": 6.9}, "on the two limits": "They are lower bounds, since a guest's own compounds with the host's elements may form first, which can raise them by several eV.", "Hf-rich, with W from bcc W": {"HSE06": 4.83, "r²SCAN+rVV10": 5.06, "rev-vdW-DF2": 4.54}, "S-rich, with W from bcc W": {"HSE06": 2.18, "r²SCAN+rVV10": 2.46, "rev-vdW-DF2": 2.18}, "notes_on_the_results": {"caution": ["The defect overlaps its images, so this value depends on the cell's size. In r²SCAN+rVV10 it moves by +0.15 eV from Γ to the zone's boundary."]}}, "energy_to_part_it_into_its_two_neutral_defects_eV": {"HSE06": 1.03, "r²SCAN+rVV10": 0.79, "rev-vdW-DF2": 0.62}, "charge_with_the_Fermi_level_at_mid_gap": {"HSE06": "+1", "screened hybrid": "+1", "r²SCAN+rVV10": "+1", "rev-vdW-DF2": "+1"}, "charges_stable_within_the_gap": {"HSE06": [2, 1, 0, -1], "screened hybrid": [2, 1, 0, -1]}, "charge_transition_levels": [{"transition": "(+2/+1)", "from_the_vacuum_eV": {"HSE06": -6.25, "screened hybrid": -6.29, "r²SCAN+rVV10": -6.23, "rev-vdW-DF2": -6.22, "r²SCAN+rVV10 with spin–orbit coupling": -6.23}, "above_the_valence_band_eV": {"HSE06": 0.81, "screened hybrid": 1.2, "r²SCAN+rVV10": 0.48, "rev-vdW-DF2": 0.3, "r²SCAN+rVV10 with spin–orbit coupling": 0.42}, "below_the_conduction_band_eV": {"HSE06": 1.38, "screened hybrid": 1.85, "r²SCAN+rVV10": 1.15, "rev-vdW-DF2": 0.93, "r²SCAN+rVV10 with spin–orbit coupling": 1.15}}, {"transition": "(+1/0)", "from_the_vacuum_eV": {"HSE06": -5.31, "screened hybrid": -5.32, "r²SCAN+rVV10": -5.4, "rev-vdW-DF2": -5.67, "r²SCAN+rVV10 with spin–orbit coupling": -5.4}, "above_the_valence_band_eV": {"HSE06": 1.75, "screened hybrid": 2.17, "r²SCAN+rVV10": 1.3, "rev-vdW-DF2": 0.85, "r²SCAN+rVV10 with spin–orbit coupling": 1.24}, "below_the_conduction_band_eV": {"HSE06": 0.43, "screened hybrid": 0.88, "r²SCAN+rVV10": 0.32, "rev-vdW-DF2": 0.37, "r²SCAN+rVV10 with spin–orbit coupling": 0.33}}, {"transition": "(0/-1)", "from_the_vacuum_eV": {"HSE06": -4.92, "screened hybrid": -4.95, "r²SCAN+rVV10": -4.98, "rev-vdW-DF2": -5.23, "r²SCAN+rVV10 with spin–orbit coupling": -4.98}, "above_the_valence_band_eV": {"HSE06": 2.14, "screened hybrid": 2.55, "r²SCAN+rVV10": 1.73, "rev-vdW-DF2": 1.29, "r²SCAN+rVV10 with spin–orbit coupling": 1.66}, "below_the_conduction_band_eV": {"HSE06": 0.04, "screened hybrid": 0.51, "r²SCAN+rVV10": -0.1, "rev-vdW-DF2": -0.07, "r²SCAN+rVV10 with spin–orbit coupling": -0.1}}, {"transition": "(-1/-2)", "from_the_vacuum_eV": {"HSE06": -4.36, "screened hybrid": -4.36, "r²SCAN+rVV10": -4.49, "rev-vdW-DF2": -4.77, "r²SCAN+rVV10 with spin–orbit coupling": -4.49}, "above_the_valence_band_eV": {"HSE06": 2.7, "screened hybrid": 3.14, "r²SCAN+rVV10": 2.22, "rev-vdW-DF2": 1.75, "r²SCAN+rVV10 with spin–orbit coupling": 2.15}, "below_the_conduction_band_eV": {"HSE06": -0.52, "screened hybrid": -0.08, "r²SCAN+rVV10": -0.59, "rev-vdW-DF2": -0.53, "r²SCAN+rVV10 with spin–orbit coupling": -0.59}}], "agreement_of_the_methods": "HSE06, r²SCAN+rVV10 and rev-vdW-DF2 agree on the sign of the formation energy from the elements, and span 0.76 eV, or 10% of the largest. HSE06, screened hybrid, r²SCAN+rVV10 and rev-vdW-DF2 agree on its charge at mid-gap. From the vacuum, the 4 functionals' (+2/+1) levels span 0.07 eV, or 3% of HSE06's gap. From the vacuum, the 4 functionals' (+1/0) levels span 0.36 eV, or 16% of HSE06's gap. From the vacuum, the 4 functionals' (0/-1) levels span 0.31 eV, or 14% of HSE06's gap. From the vacuum, the 4 functionals' (-1/-2) levels span 0.41 eV, or 19% of HSE06's gap.", "states": [{"charge": 2, "method": "HSE06", "net_spin_μB": 2, "structure": "One W lies 0.28 Å along the normal and 0.43 Å sideways from a site of Hf, with 5 S at 2.25, 2.36, 2.40 and 2.46 (×2) Å and 4 Hf at 3.32, 3.44, 3.64 and 3.66 Å. A site of S is empty, and around it Hf–Hf is 4.15 Å, against 3.65 Å in the perfect sheet. The two sites are 2.55 Å apart. The sheet bends by 0.2 Å across the cell.", "largest_moments_μB": ["W 1.29", "Hf 0.12", "S 0.10", "S 0.09", "S 0.07", "S 0.05"], "Bader_charges_e": ["W +1.63"], "one_electron_levels_in_the_gap_eV": {"HSE06": ["0.52: up, filled, 47% on W, 43% on S, 10% on Hf", "0.74: up, filled, 47% on S, 38% on W, 15% on Hf", "1.89: up, empty, 42% on S, 29% on W, 28% on Hf", "2.09: down, empty, 49% on Hf, 41% on S, 10% on W"], "r²SCAN+rVV10 with spin–orbit coupling": ["0.55: filled", "0.70: filled", "1.22: empty", "1.44: empty", "1.51: empty"]}, "charge_correction_eV": 1.89, "nearest_atoms": ["W 0.00 -1.27 -0.36", "S 0.00 -3.12 -1.64", "S 1.64 -1.80 1.26", "S -1.64 0.19 -1.33", "S -1.68 -1.88 1.31", "S 1.66 0.16 -1.49", "Hf -2.08 2.48 -0.33", "Hf 2.07 2.45 -0.45", "Hf -1.84 -4.01 -0.01", "Hf 1.89 -4.12 0.03", "S 3.53 1.32 1.22", "S 1.83 4.30 1.20", "S -3.55 1.33 1.33", "S -1.81 4.34 1.28", "S -0.03 3.31 -1.54", "Hf 3.61 -0.84 -0.16", "Hf -3.62 -0.87 -0.01"]}, {"charge": 1, "method": "HSE06", "net_spin_μB": 3, "structure": "One W lies 0.19 Å along the normal and 0.40 Å sideways from a site of Hf, with 5 S at 2.33, 2.44 (×2) and 2.46 (×2) Å and 4 Hf at 3.29 (×2) and 3.59 (×2) Å. A site of S is empty, and around it Hf–Hf is 4.15 Å, against 3.65 Å in the perfect sheet. The two sites are 2.55 Å apart. The sheet bends by 0.2 Å across the cell.", "largest_moments_μB": ["W 1.81", "S 0.17", "Hf 0.14", "Hf 0.14", "S 0.11", "S 0.11", "S 0.07"], "Bader_charges_e": ["W +1.47"], "one_electron_levels_in_the_gap_eV": {"HSE06": ["0.69: up, filled, 46% on W, 42% on S, 12% on Hf", "0.80 (×2): up, filled, 44% on S, 40% on W, 17% on Hf"], "r²SCAN+rVV10 with spin–orbit coupling": ["0.62: filled", "0.75 (×2): filled"]}, "charge_correction_eV": 0.49, "nearest_atoms": ["W 0.00 -1.26 -0.26", "S 0.00 -3.14 -1.62", "S 1.65 0.16 -1.40", "S -1.66 0.16 -1.39", "S -1.71 -1.89 1.37", "S 1.72 -1.89 1.36", "Hf -2.08 2.43 -0.39", "Hf 2.08 2.43 -0.40", "Hf -1.80 -4.00 -0.01", "Hf 1.80 -4.01 -0.02", "S -3.55 1.32 1.29", "S 3.55 1.33 1.28", "S -1.82 4.30 1.24", "S 1.82 4.30 1.23", "Hf 3.56 -0.88 -0.05", "Hf -3.57 -0.87 -0.04", "S 0.00 3.30 -1.54"], "next_states_found": [{"higher_by_eV": {"HSE06": 0.36}, "net_spin_μB": 1, "structure": "One W lies 0.20 Å along the normal and 0.45 Å sideways from a site of Hf, with 5 S at 2.30, 2.41, 2.43 and 2.46 (×2) Å and 4 Hf at 3.25 (×2) and 3.60 (×2) Å. A site of S is empty, and around it Hf–Hf is 4.14 Å, against 3.65 Å in the perfect sheet. The two sites are 2.55 Å apart. The sheet bends by 0.1 Å across the cell."}]}, {"charge": 0, "method": "HSE06", "net_spin_μB": 2, "structure": "One W lies 0.12 Å along the normal and 0.52 Å sideways from a site of Hf, with 5 S at 2.35, 2.43 (×2) and 2.49 (×2) Å and 4 Hf at 3.09 (×2) and 3.54 (×2) Å. A site of S is empty, and around it Hf–Hf is 4.13 Å, against 3.65 Å in the perfect sheet. The two sites are 2.54 Å apart. The sheet bends by 0.1 Å across the cell.", "largest_moments_μB": ["W 1.27", "Hf 0.10", "Hf 0.10", "S 0.10", "S 0.08", "S 0.08", "S 0.05"], "Bader_charges_e": ["W +1.30"], "one_electron_levels_in_the_gap_eV": {"HSE06": ["0.82: up, filled, 43% on S, 37% on W, 20% on Hf", "0.87: up, filled, 45% on W, 39% on S, 16% on Hf", "0.99: up, filled, 40% on S, 36% on W, 24% on Hf", "1.47: down, filled, 38% on S, 34% on Hf, 27% on W"], "r²SCAN+rVV10 with spin–orbit coupling": ["0.72: filled", "0.79: filled", "0.88: filled", "1.23: filled"]}, "nearest_atoms": ["W 0.00 -1.31 -0.16", "S 1.62 0.18 -1.32", "S -1.62 0.18 -1.32", "S 0.00 -3.07 -1.71", "S -1.73 -1.86 1.46", "S 1.73 -1.86 1.45", "Hf -2.07 2.47 -0.38", "Hf 2.07 2.47 -0.38", "Hf -1.70 -3.89 -0.02", "Hf 1.70 -3.89 -0.02", "Hf 3.51 -0.83 0.01", "Hf -3.51 -0.83 0.01", "S 3.55 1.39 1.31", "S -3.55 1.39 1.31", "S -1.81 4.36 1.24", "S 1.82 4.36 1.23", "S 0.00 3.35 -1.54"], "next_states_found": [{"higher_by_eV": {"HSE06": 0.1}, "net_spin_μB": 4, "structure": "One W lies 0.10 Å along the normal and 0.14 Å sideways from a site of Hf, with 5 S at 2.45 and 2.49 (×4) Å and 6 Hf at 3.43 (×2), 3.54 (×2) and 3.87 (×2) Å. A site of S is empty, and around it Hf–Hf is 3.92 Å, against 3.65 Å in the perfect sheet. The two sites are 2.55 Å apart. The sheet bends by 0.1 Å across the cell."}, {"higher_by_eV": {"HSE06": 0.25}, "net_spin_μB": 0, "structure": "One W lies 0.16 Å along the normal and 0.58 Å sideways from a site of Hf, with 5 S at 2.30, 2.38, 2.41, 2.44 and 2.62 Å and 4 Hf at 2.86, 3.26, 3.35 and 3.76 Å. A site of S is empty, and around it Hf–Hf is 4.13 Å, against 3.65 Å in the perfect sheet. The two sites are 2.54 Å apart. The sheet bends by 0.2 Å across the cell."}]}, {"charge": -1, "method": "HSE06", "net_spin_μB": 1, "structure": "One W lies 0.08 Å along the normal and 0.59 Å sideways from a site of Hf, with 5 S at 2.37, 2.42, 2.44 (×2) and 2.61 Å and 4 Hf at 2.85, 3.11, 3.31 and 3.66 Å. Around a taken site of Hf, S–S has closed from 3.65 to 3.20 Å. A site of S is empty, and around it Hf–Hf is 4.13 Å, against 3.65 Å in the perfect sheet. The two sites are 2.55 Å apart. The sheet bends by 0.2 Å across the cell.", "largest_moments_μB": ["W 0.66", "Hf 0.10", "S 0.07"], "Bader_charges_e": ["W +1.11"], "one_electron_levels_in_the_gap_eV": {"HSE06": ["1.17 (×2): up, filled, 38% on W, 36% on S, 26% on Hf", "1.24: up, filled, 38% on S, 37% on W, 25% on Hf", "1.34: down, filled, 35% on W, 34% on S, 31% on Hf", "1.48: down, filled, 37% on S, 34% on Hf, 29% on W"], "r²SCAN+rVV10 with spin–orbit coupling": ["0.95: filled", "1.02: filled", "1.05: filled", "1.15: filled", "1.26: filled"]}, "charge_correction_eV": 0.45, "nearest_atoms": ["W -0.07 -1.34 -0.12", "S 1.67 0.19 -1.33", "S -1.54 0.21 -1.32", "S 0.13 -3.06 -1.74", "S -1.70 -1.85 1.59", "S 1.75 -1.83 1.44", "Hf -1.59 -3.75 -0.07", "Hf -2.00 2.48 -0.37", "Hf 2.13 2.47 -0.41", "Hf 1.75 -3.86 -0.05", "Hf -3.34 -0.85 0.04", "Hf 3.54 -0.81 0.00", "S 1.89 4.37 1.22", "S -3.47 1.42 1.33", "S 3.61 1.42 1.30", "S -1.74 4.38 1.24", "S 0.06 3.38 -1.55"]}, {"charge": -2, "method": "HSE06", "net_spin_μB": 0, "structure": "One W lies 0.08 Å along the normal and 0.61 Å sideways from a site of Hf, with 5 S at 2.38, 2.43 (×2) and 2.53 (×2) Å and 4 Hf at 2.91 (×2) and 3.40 (×2) Å. Around a taken site of Hf, S–S has closed from 3.65 to 3.14 Å. A site of S is empty, and around it Hf–Hf is 4.12 Å, against 3.65 Å in the perfect sheet. The two sites are 2.55 Å apart. Of the host's atoms, these have drawn together: Hf–Hf from 3.65 to 3.30 Å. The sheet bends by 0.2 Å across the cell.", "Bader_charges_e": ["W +0.99"], "one_electron_levels_in_the_gap_eV": {"HSE06": ["1.38: filled, 36% on S, 35% on Hf, 29% on W", "1.54: filled, 36% on W, 34% on S, 30% on Hf", "1.67: filled, 37% on S, 33% on W, 30% on Hf"], "r²SCAN+rVV10 with spin–orbit coupling": ["1.10 (×2): filled", "1.27 (×2): filled", "1.39 (×2): filled"]}, "charge_correction_eV": 1.85, "nearest_atoms": ["W 0.00 -1.36 -0.11", "S 1.57 0.20 -1.32", "S -1.57 0.20 -1.33", "S 0.00 -3.06 -1.78", "S 1.69 -1.84 1.58", "S -1.69 -1.84 1.57", "Hf 1.65 -3.76 -0.08", "Hf -1.65 -3.76 -0.08", "Hf 2.06 2.46 -0.42", "Hf -2.06 2.46 -0.42", "Hf -3.35 -0.83 0.06", "Hf 3.35 -0.83 0.06", "S 3.52 1.45 1.32", "S -3.52 1.45 1.31", "S -1.81 4.38 1.20", "S 1.81 4.38 1.21", "S 0.00 3.41 -1.58"]}], "lowest_neutral_shapes_of_the_search": [{"method": "r²SCAN+rVV10, roughly, in the small cell", "above_the_lowest_eV": 0.0, "net_spin_μB": 2, "structure": "One W lies 0.12 Å along the normal and 0.53 Å sideways from a site of Hf, with 5 S at 2.34, 2.42 (×2) and 2.48 (×2) Å and 4 Hf at 3.06, 3.10, 3.52 and 3.59 Å. A site of S is empty, and around it Hf–Hf is 4.12 Å, against 3.63 Å in the perfect sheet. The two sites are 2.54 Å apart."}, {"method": "r²SCAN+rVV10, roughly, in the small cell", "above_the_lowest_eV": 0.25, "net_spin_μB": 4, "structure": "One W lies 0.08 Å along the normal and 0.21 Å sideways from a site of Hf, with 5 S at 2.42, 2.48 (×2) and 2.49 (×2) Å and 6 Hf at 3.37, 3.39, 3.51, 3.58 and 3.92 (×2) Å. A site of S is empty, and around it Hf–Hf is 3.92 Å, against 3.63 Å in the perfect sheet. The two sites are 2.54 Å apart."}, {"method": "r²SCAN+rVV10, roughly, in the small cell", "above_the_lowest_eV": 2.46, "net_spin_μB": 2, "structure": "One S lies 0.05 Å beyond the sheet's outer plane of atoms, in a hollow, with 2 Hf at 2.42 and 2.58 Å and 1 W at 2.57 Å. One S lies 0.24 Å beyond the sheet's outer plane of atoms, in a hollow, with 1 W at 2.40 Å and 2 Hf at 2.59 and 2.63 Å. One W lies 0.06 Å along the normal and 0.50 Å sideways from a site of Hf, with 6 S at 2.40, 2.50, 2.52, 2.55, 2.57 and 2.64 Å and 5 Hf at 3.10 (×2), 3.29, 3.76 and 3.86 Å. A site of S is empty, and around it Hf–Hf is 3.60 Å, against 3.63 Å in the perfect sheet. A site of S is empty, and around it Hf–Hf is 3.56, 4.07 and 4.15 Å, against 3.63 Å in the perfect sheet. A site of S is empty, and around it Hf–Hf is 4.07 Å, against 3.63 Å in the perfect sheet. Of the host's atoms, these have drawn together: Hf–Hf from 3.63 to 3.21 Å. The sheet bends by 0.1 Å across the cell."}], "run_times": ["r²SCAN+rVV10 single point in our DFT code (36 atoms): 14 s on 4 vCPUs (AMD EPYC).", "r²SCAN+rVV10 rough relaxations of the search, up to eight in turn, in our DFT code, 20 runs (35 atoms): 59 to 1,060 s each on 4 vCPUs (AMD EPYC 9755).", "relaxations with a learned potential, and not DFT (35 atoms): 8 s on one shared H100.", "relaxations with the learned potential PET-MAD, and not DFT (35 atoms): 104 s on 16 vCPUs (AMD EPYC).", "r²SCAN+rVV10 single point in our DFT code, 7 runs (107 to 108 atoms): 43 to 175 s each on 16 vCPUs (AMD EPYC, AMD EPYC 9755, Intel Xeon 6975P-C).", "r²SCAN+rVV10 relaxation in our DFT code, 10 runs (107 atoms): 156 to 494 s each on 16 vCPUs (AMD EPYC 9755, Intel Xeon 6975P-C).", "HSE06 single point in our DFT code (108 atoms): 17 s on one H200.", "HSE06 relaxation in our DFT code, 16 runs (107 atoms): 18 to 41 s each on one H100.", "HSE06 search for a lower electronic state in our DFT code, 7 runs (107 atoms): 37 to 142 s each on one H100.", "r²SCAN+rVV10 search for a lower electronic state in our DFT code, 6 runs (107 atoms): 375 to 1,850 s each on 16 vCPUs (AMD EPYC 9755, Intel Xeon 6975P-C).", "screened hybrid single point in our DFT code (108 atoms): 38 s on one H200.", "screened hybrid single point with a search for a lower electronic state in our DFT code, 5 runs (107 atoms): 51 to 143 s each on one H100.", "rev-vdW-DF2 single point in our DFT code (108 atoms): 30 s on 16 vCPUs (AMD EPYC).", "rev-vdW-DF2 relaxation with a search for a lower electronic state in our DFT code, 5 runs (107 atoms): 146 to 585 s each on 16 vCPUs (AMD EPYC 9755, Intel Xeon 6975P-C, Intel Xeon Platinum 8259CL).", "r²SCAN+rVV10 spin–orbit single point in our DFT code (108 atoms): 22 s on one H100.", "r²SCAN+rVV10 spin–orbit single point with a search for a lower electronic state in our DFT code, 5 runs (107 atoms): 24 to 38 s each on one H100."]}